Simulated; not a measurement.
{"defect": "a dangling bond on Si, backed by two Ge and one Si", "passivant": "CH₃", "place": "0.6 Å into the Si₀.₇₅Ge₀.₂₅ from interface 4, the lower (001) face of Si₀.₇₅Ge₀.₂₅ under SiO₂", "stack": "HfO₂/SiO₂ on Si₀.₇₅Ge₀.₂₅(001)", "series": ["one dangling bond's passivants (at H116, a dangling bond on Si, backed by two Ge and one Si) in a stack of HfO₂/SiO₂ on Si₀.₇₅Ge₀.₂₅(001), by the passivant", "CH₃ on the dangling bonds in a stack of HfO₂/SiO₂ on Si₀.₇₅Ge₀.₂₅(001)"], "model": "The clean cell has 289 atoms and is 10.9 × 10.9 Å in the plane. It repeats 16 Å of Si₀.₇₅Ge₀.₂₅, 6 Å of amorphous SiO₂, 10 Å of amorphous HfO₂ and 6 Å of amorphous SiO₂, with no vacuum. The cell is a periodic stack of 16 Å of Si₀.₇₅Ge₀.₂₅(001), at Si's r²SCAN lattice in the plane, and 10 Å of amorphous HfO₂, of about 9.5 g/cm³, with 6 Å of amorphous SiO₂ between them on each side. The alloy is ordered, and its outermost plane on each face is all Si. The channel's two faces have 24 Si–O and 4 Si–H bonds, and 2 Si–Si between their own atoms. The film has just enough oxygen to close every shell. The learned potentials NEP89 and PET-MAD melted the film and cooled it over about 160 ps, with restraints that kept the faces' chosen bonds, the layers and a small dipole, and kept it from crystallising. It was chosen from several such quenches for a clean gap and a weak field in the channel, in r²SCAN, as HfO₂/SiO₂ on Si(001), whose elements were then changed. r²SCAN made and undid 12 defects in it, to let it settle, and relaxed its atoms and its period. A real interface has many local structures, and this is only one model.", "method": "Plane-wave PAW DFT in our DFT code, with waves that fade out about a cutoff of 510 eV and end at 561, the one k-point (¼, ¼, ¼) and 0.01 eV of Gaussian smearing. The meta-GGA r²SCAN and the screened hybrid HSE06 each relaxed all the atoms, at a fixed lattice. The learned potential PET-MAD, which knows no charge, relaxed 11 starts of the bare defect and 70 with the passivant, and proposed their forms. Rough neutral single points, and then the relaxed states' orbitals, suggested which charges could be stable with the Fermi level between about -1.6 and 2.5 eV on HSE06's scale below. No charge past ±4 was tried, nor past ±2 in a cell that differs from the clean one only by an O atom or an added H. r²SCAN relaxed the likeliest forms, and any that were built by rule, with the charge +1, 0 or −1 when bare and 0 with the passivant. In each charge that the passivated one held, it also relaxed any new form among the lowest two that another learned potential found from those forms and 32 or more distortions. For the passivated defect that search had two rounds, whose starts and forms are counted together, repeats included. The second had more and other distortions, and handed up to twice as many forms to r²SCAN. HSE06 relaxed the lowest of them, and further starts. Each charge's lowest state was then solved again with a free spin and a search for lower electronic states. A charge counts only if it stays at the defect, and its periodic images are removed by this study's own solution of Komsa and Pasquarello's model for layered dielectrics. The single points are only of the charges that HSE06 holds. So small a cell can't show a shallow level. A layer's band edges are calculated apart, in the same functional on a k-mesh, and lined up by the potential at its inner atoms. They are the bulk material's, and lack a thin layer's confinement, though a monolayer's are those of the lone sheet. A crystal's have r²SCAN's shift from spin–orbit coupling, which nothing else has, and a glass's lie in the tails of its bands. No energy has vibrations or temperature.", "known_errors": "Against 10 measured activation energies of H₂'s reaction with dangling bonds and of the H's loss, with zero-point terms, HSE06 was 0.35 eV off on average (16% of their size). That missed our marks, but beat predicting no change between like cases. The others' mean misses were: HISS 0.36 eV (17%), r²SCAN 0.39 eV (18%). At the Si and Ge of a channel, its barriers counted from H₂ in the gas were on average 0.33 eV too low (21%), and its energies to free an H atom 0.48 eV too high (18%). Some of the measured barriers count from H₂ dissolved in the oxide, which could move that first error by 0.1 eV (6%) either way. Those are all in Si, SiGe, SiC or SiO₂, and no other material's, passivant's or step's energy was checked. r²SCAN's anharmonic X–H stretches were on average 2.6% from 12 measured ones, some of them on free surfaces. That failed our check, as it did no better between like cases than predicting no change. Against 10 measured levels of dangling bonds at Si and SiC under SiO₂, HSE06 was 0.58 eV off on average (28% of the gap). That failed our check, as it did no better between like cases than predicting no change. On Si its +1/0 levels were on average 0.31 eV too low (28%), and its 0/−1 levels 0.13 eV too high (12%). On SiC those of a C adatom over a second-layer C, which may not be the measured centre, were 2.01 eV too high (62%). Against 46 measured levels of main-group defects in bulk crystals, placed in the middle of such stacks' channels, HSE06 gave a value for 43, and was 0.13 eV off on average (7% of the gap). That missed our marks, but beat predicting no change between like cases. Against 24 measured levels of transition metals placed likewise, HSE06 was 0.18 eV off on average (13% of the gap). That passed our check. Against 9 measured levels in insulators, which are less surely assigned, HSE06 gave a value for 7, and was 0.54 eV off on average (8% of the insulator's calculated gap), mostly too low. That missed our marks, but beat predicting no change between like cases. Against 36 measured valence offsets at insulators, HSE06 was 0.73 eV off on average (36% of their size), mostly too low. That missed our marks, but beat predicting no change between like cases. HSE06's isotropic hyperfine couplings were a median of 22% from 9 measured ones. That missed our marks, but beat predicting no change between like cases. This stack's HSE06 barrier for holes from amorphous HfO₂ into amorphous SiO₂, as a mean over its interfaces, is 0.54 eV (53%) under the median of 2 laboratories' measurements. A 4×4 k-mesh moved r²SCAN's formation energies of seven defects by up to 0.03 eV (about 1%) in a stack on Si that is 12 Å wide, and a Si vacancy's by 0.18 eV (about 5%) in one of 11 Å. The search for forms had one round unless the method says two, and it can miss a lower one, above all in a glass. After one round, a harder search put some charge over 0.1 eV lower in r²SCAN in 18 of 70 random defects, by 0.55 eV on average (19% of those formation energies) and up to 1.3. After two, a third round did so in 8 of 50 others, by 0.47 eV on average (23% of those formation energies) and up to 1.0. A state with fewer than two unpaired electrons had our DFT code's light search for lower electronic states, and its standard one lowered none of 180 such states. In 139 defects, VASP's r²SCAN levels on the same structures differed by 0.02 eV on average (0.8% of the first layer's HSE06 gap). In 73 cases drawn at random, a wider search from another seed found a passivated form over 0.1 eV lower in r²SCAN for 21, by up to 3.44 eV (74% of its binding energy). In 69 cases, VASP's r²SCAN binding energy on the same structures differed by 0.03 eV on average (0.5%).", "notes": ["The stack was built round an H atom at this site, so a larger passivant may have less room than one that was there as the insulator grew.", "In each charge the search preferred forms in which the passivant stays as a cap on that atom. One with other bonds can be lower.", "Bare: At a level outside the gap of Si₀.₇₅Ge₀.₂₅, one of the two charges would in time give its carrier to those bands. It stays at the defect here, since this thin cell's gap is wider or its own atoms hold it.", "With the passivant: No other charge was run, as no form had an orbital at the defect that could take one in that range. This cell can't show a shallow level.", "With the passivant: The defect may have further levels in its own layer's wider gap, since a charge whose orbital lies in the bands of Si₀.₇₅Ge₀.₂₅ can't be kept on it here."], "conventions": "Edges, levels and orbitals count from each functional's own valence edge of Si₀.₇₅Ge₀.₂₅, where that layer comes nearest to the bare defect. A built-in field makes that edge vary with depth, which moves any energy that changes the charge. A binding energy is what it takes to remove the passivant, and a reaction energy is negative where passivation gives energy off. A solid element has its r²SCAN structure, a dense k-mesh, and no spin unless it's Cr, Mn, Fe, Co or Ni. An energy at an edge or at mid-gap has the Fermi level there in Si₀.₇₅Ge₀.₂₅, and each defect in its lowest held charge. Atoms keep their numbers in the clean stack, added ones follow those, and z runs across the layers. Each near atom is at its periodic image nearest the defect, so a bond may cross the cell's edge. An IAO charge is an atom's charge in our DFT code's intrinsic atomic orbitals.", "band_edges_eV": {"HSE06": {"Si₀.₇₅Ge₀.₂₅": {"valence": 0.0, "conduction": 0.91}, "amorphous HfO₂": {"valence": -3.5, "conduction": 2.05}, "amorphous SiO₂": {"valence": -4.07, "conduction": 3.4}}, "HISS": {"Si₀.₇₅Ge₀.₂₅": {"valence": 0.0, "conduction": 1.17}, "amorphous HfO₂": {"valence": -3.94, "conduction": 2.42}, "amorphous SiO₂": {"valence": -4.61, "conduction": 3.93}}, "TASK": {"Si₀.₇₅Ge₀.₂₅": {"valence": 0.0, "conduction": 0.84}, "amorphous HfO₂": {"valence": -3.25, "conduction": 2.07}, "amorphous SiO₂": {"valence": -3.86, "conduction": 4.64}}, "r²SCAN": {"Si₀.₇₅Ge₀.₂₅": {"valence": 0.0, "conduction": 0.57}, "amorphous HfO₂": {"valence": -2.99, "conduction": 1.46}, "amorphous SiO₂": {"valence": -3.46, "conduction": 2.9}}, "G₀W₀ from HSE06, in the bulk crystal, on HSE06's scale, with no like correction to the defect's levels": {"known_error": "G₀W₀'s edges aren't shown to be better than the hybrids'. It has no vertex terms or vibrations, its gap of Si is 1.41 eV, or 26% over the 1.12 measured at room temperature, and a start from r²SCAN made seven crystals' gaps 6 to 15% narrower.", "Si₀.₇₅Ge₀.₂₅": {"valence": -0.55, "conduction": 0.63}}}, "binding_energy_eV": {"against a free CH₃ radical": {"with both in charge 0": {"HSE06": 2.07, "HISS": 2.12, "r²SCAN": 2.13}, "at the valence edge": {"HSE06": 2.07, "HISS": 2.12, "r²SCAN": 2.13}, "at mid-gap": {"HSE06": 2.07, "HISS": 2.12, "r²SCAN": 2.13}, "at the conduction edge": {"HSE06": 1.65, "HISS": 1.76, "r²SCAN": 1.84}}}, "reaction_energy_at_mid-gap_eV": {"exchanging atoms with graphite and H₂ molecules": {"HSE06": -0.97, "HISS": -1.13, "r²SCAN": -1.03}, "from CH₄, giving off 1/2 H₂": {"HSE06": 0.41, "HISS": 0.32, "r²SCAN": 0.21}}, "effect on the gap of Si₀.₇₅Ge₀.₂₅": {"bare, it has a deep level in the gap; with the passivant, it is neutral across the gap": ["HSE06", "HISS", "r²SCAN"]}, "lowest_held_charges_as_the_Fermi_level_rises_through_that_gap": {"bare": {"HSE06": ["0", "−1"], "HISS": ["0", "−1"], "TASK": ["0", "−1"], "r²SCAN": ["0", "−1"]}, "passivated": {"HSE06": ["0"], "HISS": ["0"], "r²SCAN": ["0"]}}, "charge_transition_levels_eV": {"bare": {"+1/0": {"HSE06": -0.3, "HISS": -0.25, "TASK": -0.45}, "0/−1": {"HSE06": 0.49, "HISS": 0.81, "TASK": 0.43, "r²SCAN": 0.28}}, "passivated": "No deep level was found."}, "agreement_of_the_functionals": {"spread_of_the_binding_energy_at_mid-gap": "0.06 eV, or 3% of HSE06's binding energy", "all_give_the_reaction_with_the_elements_one_sign": true, "all_give_one_effect_on_the_gap": true}, "bare_at_mid-gap_in_HSE06": [{"charge": "0", "net_spin_moment_mu_B": 1, "atoms": [{"atom": "Si6", "bonds_angstrom": {"Ge16": 2.363, "Ge9": 2.365, "Si5": 2.393}, "bond_angles_degrees": [103.6, 106.4, 109.9], "iao_charge": -0.01, "iao_charge_in_the_clean_stack": 0.11}], "largest_move_of_a_host_atom_angstrom": {"within 5 Å": 0.12, "beyond": 0.08}, "hirshfeld_spins": {"Si6": 0.55}, "hyperfine_couplings_MHz": [{"atom": "Si6", "isotope": "Si-29", "isotropic": -297.1, "principal_values": [-434.2, -229.7, -227.4]}, {"atom": "Si21", "isotope": "Si-29", "isotropic": -46.2, "principal_values": [-53.0, -43.4, -42.1]}, {"atom": "Si22", "isotope": "Si-29", "isotropic": -39.2, "principal_values": [-46.0, -36.2, -35.3]}, {"atom": "Si5", "isotope": "Si-29", "isotropic": -11.0, "principal_values": [-23.6, -5.5, -3.7]}], "localised_orbitals": [{"eV": -0.62, "spin": "up", "filling": 1.0, "share_on_the_near_atoms": 0.65, "largest_shares": {"Si6": 0.32, "Ge16": 0.05, "Si21": 0.05}}, {"eV": 0.89, "spin": "down", "filling": 0.0, "share_on_the_near_atoms": 0.74, "largest_shares": {"Si6": 0.39, "Si5": 0.07}}], "included_correction_for_periodic_images_eV": 0.0}], "passivated_in_HSE06": [{"charge": "0", "net_spin_moment_mu_B": 0, "atoms": [{"atom": "C290", "bonds_angstrom": {"H293": 1.079, "H292": 1.083, "H291": 1.093, "Si6": 1.881}, "bond_angles_degrees": [98.9, 105.7, 106.8, 109.6, 115.4, 118.7], "iao_charge": -0.72}, {"atom": "H291", "bonds_angstrom": {"C290": 1.093}, "iao_charge": 0.17}, {"atom": "H292", "bonds_angstrom": {"C290": 1.083}, "iao_charge": 0.16}, {"atom": "H293", "bonds_angstrom": {"C290": 1.079}, "iao_charge": 0.19}, {"atom": "Si6", "bonds_angstrom": {"C290": 1.881, "Ge9": 2.351, "Ge16": 2.353, "Si5": 2.453}, "bond_angles_degrees": [95.6, 98.9, 102.9, 105.9, 107.7, 142.5], "iao_charge": 0.28, "iao_charge_in_the_clean_stack": 0.11}], "new_bonds_angstrom": {"Si6–C290": 1.88, "C290–H291": 1.09, "C290–H292": 1.08, "C290–H293": 1.08}, "largest_move_of_a_host_atom_angstrom": {"within 5 Å": 0.17, "beyond": 0.09}, "included_correction_for_periodic_images_eV": 0.0, "near_atoms_angstrom": {"C290": [0.07, 0.05, -0.13], "H291": [0.44, 0.74, 0.63], "H292": [0.94, -0.46, -0.52], "H293": [-0.36, 0.66, -0.92], "Si6": [-1.08, -0.99, 0.93], "O276": [0.06, -1.47, -2.61], "Ge9": [0.62, -1.95, 2.24], "O113": [2.45, 1.68, -0.77], "Ge16": [-2.06, 0.74, 2.2], "O213": [-1.8, 0.6, -2.46], "O180": [0.47, 2.73, -1.91], "O111": [1.34, -3.03, -0.73], "Si131": [-1.45, -0.88, -2.97], "Si243": [1.42, -2.37, -2.21], "Si3": [2.6, 2.46, 0.65], "Si1": [2.13, -2.91, 0.73], "Si203": [1.98, 2.22, -2.22], "O157": [1.94, 0.96, -3.23], "O109": [3.37, -1.88, 0.48], "O117": [-3.47, 1.67, -0.66], "Si5": [-2.76, -2.78, 0.82], "Si24": [-0.51, 2.15, 3.35], "Si11": [0.82, 3.49, 1.87], "Si257": [-2.92, 1.77, -2.18], "O194": [2.94, -1.76, -2.31]}}], "hydrogen's_vibrations_in_r²SCAN": {"charge": "0", "stretches_with_only_that_bond's_atoms_moving_per_cm": [{"bond": "C290–H293", "length_angstrom": 1.08, "with_H": {"harmonic": 3208, "anharmonic_fundamental": 3095}, "with_D": {"harmonic": 2355, "anharmonic_fundamental": 2294}}]}, "run_times": ["r²SCAN relaxation in our DFT code, 14 runs (288 to 292 atoms): 196 to 832 s each on 16 vCPUs (AMD EPYC, Intel Xeon).", "search of the defect's forms with the learned potential PET-MAD, 3 runs (288 to 292 atoms): 180 to 771 s each on 16 vCPUs (AMD EPYC).", "r²SCAN single point with a search for lower states in our DFT code, 7 runs (288 to 292 atoms): 196 to 749 s each on 32 vCPUs (AMD EPYC, Intel Xeon).", "r²SCAN rough single points on the proposed forms in our DFT code, 5 runs (288 to 292 atoms): 126 to 572 s each on 16 vCPUs (AMD EPYC, Intel Xeon).", "r²SCAN relaxation in our DFT code, 3 runs (288 atoms): 170 to 208 s each on 32 vCPUs (AMD EPYC).", "HSE06 relaxation in our DFT code, 2 runs (289 to 292 atoms): 606 to 642 s each on 32 vCPUs (AMD EPYC, Intel Xeon).", "HSE06 single point with a search for lower states in our DFT code, 4 runs (288 to 289 atoms): 74 to 87 s each on one H200.", "HSE06 relaxation in our DFT code, 2 runs (288 atoms): 27 to 47 s each on one H200.", "HSE06 relaxation in our DFT code (288 atoms): 37 s on one H100.", "HISS single point with a search for lower states in our DFT code, 3 runs (288 atoms): 84 to 104 s each on one H200.", "HISS single point with a search for lower states in our DFT code, 2 runs (289 to 292 atoms): 105 to 120 s each on one H100.", "TASK single point with a search for lower states in our DFT code, 4 runs (288 to 289 atoms): 206 to 634 s each on 32 vCPUs (AMD EPYC).", "relaxations with a learned potential, and not DFT, 2 runs (292 atoms): 10 to 14 s each on one shared H100.", "HSE06 single point with a search for lower states in our DFT code (292 atoms): 85 s on one H100.", "r²SCAN displacements of hydrogen in our DFT code (292 atoms): 611 s on 16 vCPUs (Intel Xeon)."]}